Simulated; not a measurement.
{"formula": "CaZn3F8", "space_group": "Cm", "property": "Bader charges", "method": {"name": "r²SCAN, with Bader's analysis of the density", "program": "our DFT code", "known_error": "In our tests on over 100 crystals, our DFT code's and VASP's mean charges of an element differed by 0.01 e in the median, and by about 0.3 e at most, in perchlorates, where our DFT code's match a calculation with all the electrons."}, "notes": ["A Bader charge is not an oxidation state: in a salt it's usually smaller, and in an alloy it also counts how the atoms share the space.", "Our own script averages the atoms' charges, and gives any maximum of the density on a bond between two like atoms of a non-metal or metalloid to those atoms.", "The remaining notes are on the crystal's structure and ground state.", "The gap of a halide in r²SCAN is typically 25 to 35% too narrow, by our tests."], "values": {"mean_charges_e": {"Ca": 1.71, "Zn": 1.52, "F": -0.79}, "mean_basin_volumes_Å3": {"Ca": 12.1, "Zn": 8.9, "F": 14.4}}, "structure": {"cell": {"a": 12.441, "b": 3.9, "c": 6.498, "beta": 95.26}, "sites": [["Ca", "2a", 0, 0, 0], ["Zn", "2a", 0.1715, 0, 0.5673], ["Zn", "2a", 0.282, 0, 0.1366], ["Zn", "2a", 0.4728, 0, 0.5203], ["F", "2a", 0.1365, 0, 0.2487], ["F", "2a", 0.1794, 0, 0.8729], ["F", "2a", 0.3141, 0, 0.462], ["F", "2a", 0.4589, 0, 0.2098], ["F", "2a", 0.4603, 0, 0.8263], ["F", "2a", 0.6403, 0, 0.5563], ["F", "2a", 0.819, 0, 0.0864], ["F", "2a", 0.9989, 0, 0.5697]], "relaxed_in": "r²SCAN", "starting_structure": "a calculated one from the Alexandria database"}, "ground_state": {"method": "r²SCAN", "program": "our DFT code", "energy_above_hull_meV_per_atom": 58, "magnetic_order": "none"}, "run_times": {"this_property": ["Our DFT code, r²SCAN single point with Bader charges (12 atoms, 270 k-points): 35 s on 4 vCPUs (AMD EPYC)."]}}